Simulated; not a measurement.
{"formula": "Sr3SmRhO6", "space_group": "R-3c", "property": "Bader charges", "method": {"name": "r²SCAN, with Bader's analysis of the density", "program": "our DFT code", "known_error": "In our tests on ten compounds of lanthanides with 4f in the core, our DFT code's charge on the lanthanide was 0.03 to 0.08 e higher than VASP's, and no other element's differed by more."}, "notes": ["A Bader charge is not an oxidation state: in a salt it's usually smaller, and in an alloy it also counts how the atoms share the space.", "Our own script averages the atoms' charges, and gives any maximum of the density on a bond between two like atoms of a non-metal or metalloid to those atoms.", "The remaining notes are on the crystal's structure and ground state.", "Sm is calculated as trivalent, with its 4f electrons held in the core, so their moment and levels are left out. Its PAW file is pslibrary's, regenerated with an added f projector that was set by agreement with VASP.", "Sm's empty 4f level may really lie below the conduction band, and narrow the gap.", "The gap in r²SCAN is usually too narrow, unless a real 4f level lies inside it."], "values": {"mean_charges_e": {"Sr": 1.58, "Sm": 2.02, "Rh": 1.18, "O": -1.33}, "mean_basin_volumes_Å3": {"Sr": 16.3, "Sm": 15.9, "Rh": 11.6, "O": 13.8}}, "structure": {"cell": {"a": 9.808, "c": 11.466}, "sites": [["Sr", "18e", 0.3698, 0, 0.25], ["Sm", "6a", 0, 0, 0.25], ["Rh", "6b", 0, 0, 0], ["O", "36f", 0.0235, 0.1816, 0.3908]], "relaxed_in": "r²SCAN", "starting_structure": "a calculated one from the Materials Project"}, "ground_state": {"method": "r²SCAN", "program": "our DFT code", "energy_above_hull_meV_per_atom": 0, "magnetic_order_without_4f_moments": "none"}, "run_times": {"this_property": ["Our DFT code, r²SCAN single point with Bader charges (22 atoms, 128 k-points): 27 s on 4 vCPUs (AMD EPYC)."]}}